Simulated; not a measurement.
{"formula": "Li3AuS2", "space_group": "Ibam", "property": "surface energy and band edges", "of": {"face": "(0 1 1)", "termination": "half a plane of Li, with S at 0.60 Å beneath it as cut"}, "method": {"name": "r²SCAN on a slab, with HSE06 for the band edges that are marked so", "program": "dft", "known_error": "In our tests on ten faces, ionisation energies were on average 0.4 eV off in HSE06 and 0.8 in r²SCAN, and up to 1.1 and 1.7 too low (MgO), and seven faces' affinities 0.3 and 0.4 eV off on average, and up to 0.9 and 1.2; the surface energy is untested."}, "notes": ["The cut leaves half of one plane on each side, and a face that ends in a whole plane can have very different values.", "The slab is bare and stoichiometric. A learned potential (PET-OMat) chose its cut and starting positions, from which r²SCAN relaxed it, with its middle held. A reconstruction may have been missed.", "The remaining notes are on the crystal's structure and ground state.", "The gap in r²SCAN is typically 20 to 30% too narrow, by our tests.", "With spin–orbit coupling a gap in r²SCAN is usually too narrow, so it needn't be nearer the real one than the gap without."], "caution": "The crystal's structure or ground state is in some doubt; see the notes after the results.", "structure": {"cell": {"a": 5.786, "b": 11.268, "c": 6.295}, "sites": [["Li", "4a", 0, 0, 0.25], ["Li", "8g", 0, 0.2723, 0.25], ["Au", "4d", 0.5, 0, 0], ["S", "8j", 0.2069, 0.1411, 0]], "relaxed_in": "r²SCAN", "starting_structure": "a measured one from the Crystallography Open Database", "slab": {"atoms": 72, "thickness_A": 16.5, "surface_cell": {"a": 5.79, "b": 12.91, "gamma": 90.0}}}, "values": {"surface_energy_J_per_m2": 0.6, "ionisation_energy_eV": 5.21, "electron_affinity_eV": 2.82, "ionisation_energy_hse06_eV": 5.53, "electron_affinity_hse06_eV": 2.73, "gap_at_face_eV": 2.39, "tensile_surface_stress_averaged_over_directions_N_per_m": 0.0, "outer_atoms_move_out_from_slab_middle_A": {"Li": -0.21}}, "ground_state": {"method": "r²SCAN", "program": "dft", "energy_above_hull_meV_per_atom": 0, "magnetic_order": "none"}, "notes_on_the_results": {"notes": ["The cut breaks 16.1 Li–S (2.47 to 2.54 Å) bonds per nm², besides 5.4 Li–Au (3.01 Å) contacts, for the two new faces together.", "The values leave out spin–orbit coupling, which takes the crystal's gap from 2.39 to 2.17 eV, and can move both band edges.", "Another cut of this face gives 0.58 J/m², as the mean of its two sides.", "The remaining notes are on the crystal's structure and ground state.", "Learned potentials relaxed some other structures of this formula and put them higher, and DFT didn't calculate them, so one may still be lower."]}, "run_times": {"this_property": ["The learned potential PET-OMat, first guess at the structure, which DFT may not use (12 atoms): 9 s on 4 vCPUs (Intel Xeon).", "The learned potential PET-OMat, screening and relaxations of candidate slabs, 3 runs (at most 128 atoms): from 47 s (1 face) to 11 min (14 faces) on 16 vCPUs (AMD EPYC), summing to 13 min.", "r²SCAN single point, 12 runs: from 12 s (48 atoms, 4 k-points, cell with vacuum) to 2.4 min (72 atoms, 56 k-points, cell with vacuum) on 16 vCPUs, summing to 7.2 min.", "r²SCAN single point, 9 runs: from 7 s (12 atoms, 80 k-points) to 17 s (36 atoms, 16 k-points, cell with vacuum) on 4 vCPUs (AMD EPYC), summing to 98 s.", "r²SCAN relaxation in a fixed cell, 8 runs (cell with vacuum): from 9 s (24 atoms, 9 k-points, 4 steps) to 2.0 min (144 atoms, 4 k-points, 4 steps) on 16 vCPUs, summing to 5.1 min.", "r²SCAN single point with band energies, 4 runs (cell with vacuum): from 12 s (36 atoms, 16 k-points, bands at 22 k-points) to 3.2 min (144 atoms, 6 k-points, bands at 17 k-points) on 16 vCPUs (AMD EPYC), summing to 5.5 min.", "r²SCAN single point with band energies, 2 runs (12 atoms, bands at 1 k-point): 5 s (48 k-points) and 5 s (32 k-points) on 4 vCPUs (AMD EPYC).", "HSE06 single point (12 atoms, 48 k-points): 12 s on 16 vCPUs (AMD EPYC).", "HSE06 single point, 4 runs (cell with vacuum): from 55 s (24 atoms, 6 k-points) to 95 s (96 atoms, 2 k-points) on 16 vCPUs, summing to 4.9 min.", "Together these used 9.6 vCPU-hours.", "These runs were for 5 cuts of its faces together."]}}